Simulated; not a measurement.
{"material": "amorphous Ga₀.₉Al₀.₁O₁.₅ on GaN", "family": "amorphous insulators on GaN and silicon carbide", "design": {"channel": "GaN", "host": "Ga", "guest": "Al", "share": 0.1, "nitrogen": 0}, "what": "one periodic stack of amorphous Ga₀.₉Al₀.₁O₁.₅ and GaN(0001), with two interfaces", "formula": "Al5Ga167H18N120O87", "method": "Quenched from the melt with the learned potential PET-MAD, and partly relaxed in r²SCAN with the channel's inner planes held. The barriers use this stack's line-up, HSE06 edges for the channel, and dielectric-dependent PBE0 edges for the vibrating glass. The channel is two mirrored halves, whose backs are capped with hydrogen and face each other across a gap.", "check_against_measurements": {"summary": "Barriers for holes were compared with 18 photoemission values from three groups, mostly of simple oxides on GaN. A change of insulator within one group's values was 0.63 eV off, against 1.03 eV for predicting no change, but among the metal oxides alone it was hardly better than predicting no change. Barriers for electrons failed the same check (1.6 eV off, no better than no change), and oxynitrides, the interface's own dipole and the other properties are unchecked.", "properties": {"barrier for holes": {"bar": "missed, with an error in a change of 0.63 eV, where 0.5 was allowed and predicting no change gives 1.03", "least_change_taken_as_resolved": "0.65 eV"}}, "failed": {"barrier for electrons": "an error in a change of 1.63 eV, against a bar of 0.50 and 1.60 for predicting no change"}}, "known_limit": "Against 12 measured cases on GaN and SiC, ten of this method's conduction edges were within about 0.8 eV, as often high as low. MgO's was about 3 eV too low, and that of an oxide of Al and Ti 1.5 eV too high. So a change in the barrier for electrons between insulators was no better than predicting none.", "caveats": ["By our own rule, a cell is partly crystallised if its cations' strongest Bragg peak is over half a perfect crystal's. Glassy ones have 0.15 to 0.4 of it, and some lie between.", "The hybrid's gaps of these glasses can miss those of real films by about 2 eV either way. Silica's is 9.9 eV against a measured 8.9 (Afanas'ev and Stesmans, 2000), and MgO's barriers on GaN are 2.3 eV for holes and 0.1 for electrons, against a measured 1.2 and 2.8 (Supardan and colleagues, 2019)."], "against_photoemission": "This very pair wasn't compared. In the check's Ga₂O₃ on GaN, the insulator's conduction edge over the channel's valence edge is 0.38 eV below one group's measured value, and the barrier for holes is within 0.1 eV of one group's measured value. This design may miss by another amount.", "quench_ps": 13.8, "partly_crystallised": false, "strongest_bragg_peak_of_the_cations": 0.188, "barriers_ev": {"electrons": 0.553, "holes": 1.227}, "r2scan_gap_at_one_k_point_ev": 2.256, "largest_force_left_ev_angstrom": 0.028, "structure_from_learned_potential": {"lattice_angstrom": [[9.567, 5.524, 0.0], [-9.567, 5.524, 0.0], [0.0, 0.0, 48.023]], "sites_fractional": [["Ga", 0.0004, 0.4995, 0.5822], ["Ga", 0.1662, 0.8311, 0.5815], ["Ga", 0.9989, 0.0004, 0.5852], ["Ga", 0.1656, 0.3344, 0.5847], ["Ga", 0.3341, 0.6652, 0.5839], ["Ga", 0.3304, 0.1598, 0.5842], ["Ga", 0.4954, 0.4936, 0.586], ["Ga", 0.6659, 0.83, 0.5852], ["Ga", 0.5017, 0.997, 0.5812], ["Ga", 0.6641, 0.3314, 0.5843], ["Ga", 0.8322, 0.6653, 0.5872], ["Ga", 0.831, 0.1623, 0.5828], ["N", 0.1673, 0.6657, 0.5694], ["N", 0.3334, 0.9971, 0.5699], ["N", 0.1685, 0.1682, 0.5714], ["N", 0.3331, 0.4962, 0.5708], ["N", 0.5003, 0.8294, 0.57], ["N", 0.4966, 0.3288, 0.5713], ["N", 0.6652, 0.6609, 0.573], ["N", 0.8312, 0.9962, 0.5702], ["N", 0.6672, 0.1675, 0.5703], ["N", 0.8315, 0.5001, 0.5717], ["N", 0.9965, 0.8308, 0.5718], ["N", 0.9976, 0.3306, 0.5705], ["Ga", 0.1674, 0.6666, 0.5295], ["Ga", 0.3334, 0.0001, 0.5295], ["Ga", 0.1669, 0.1671, 0.5307], ["Ga", 0.3335, 0.4991, 0.5305], ["Ga", 0.5002, 0.8321, 0.5299], ["Ga", 0.4993, 0.333, 0.5306], ["Ga", 0.6666, 0.6657, 0.5313], ["Ga", 0.8329, 0.999, 0.5302], ["Ga", 0.6673, 0.1675, 0.5298], ["Ga", 0.8329, 0.5006, 0.5307], ["Ga", 0.9984, 0.8328, 0.5307], ["Ga", 0.0, 0.3328, 0.53], ["N", 0.0, 0.5, 0.5168], ["N", 0.1667, 0.8333, 0.5168], ["N", 0.0, 0.0, 0.5168], ["N", 0.1667, 0.3333, 0.5168], ["N", 0.3333, 0.6667, 0.5168], ["N", 0.3333, 0.1667, 0.5168], ["N", 0.5, 0.5, 0.5168], ["N", 0.6667, 0.8333, 0.5168], ["N", 0.5, 0.0, 0.5168], ["N", 0.6667, 0.3333, 0.5168], ["N", 0.8333, 0.6667, 0.5168], ["N", 0.8333, 0.1667, 0.5168], ["Ga", 0.0, 0.5, 0.4761], ["Ga", 0.1667, 0.8333, 0.4761], ["Ga", 0.0, 0.0, 0.4761], ["Ga", 0.1667, 0.3333, 0.4761], ["Ga", 0.3333, 0.6667, 0.4761], ["Ga", 0.3333, 0.1667, 0.4761], ["Ga", 0.5, 0.5, 0.4761], ["Ga", 0.6667, 0.8333, 0.4761], ["Ga", 0.5, 0.0, 0.4761], ["Ga", 0.6667, 0.3333, 0.4761], ["Ga", 0.8333, 0.6667, 0.4761], ["Ga", 0.8333, 0.1667, 0.4761], ["N", 0.1667, 0.6667, 0.4628], ["N", 0.3333, 1.0, 0.4628], ["N", 0.1667, 0.1667, 0.4628], ["N", 0.3333, 0.5, 0.4628], ["N", 0.5, 0.8333, 0.4628], ["N", 0.5, 0.3333, 0.4628], ["N", 0.6667, 0.6667, 0.4628], ["N", 0.8333, 1.0, 0.4628], ["N", 0.6667, 0.1667, 0.4628], ["N", 0.8333, 0.5, 0.4628], ["N", 0.0, 0.8333, 0.4628], ["N", 1.0, 0.3333, 0.4628], ["Ga", 0.1667, 0.6667, 0.422], ["Ga", 0.3333, 1.0, 0.422], ["Ga", 0.1667, 0.1667, 0.422], ["Ga", 0.3333, 0.5, 0.422], ["Ga", 0.5, 0.8333, 0.422], ["Ga", 0.5, 0.3333, 0.422], ["Ga", 0.6667, 0.6667, 0.422], ["Ga", 0.8333, 1.0, 0.422], ["Ga", 0.6667, 0.1667, 0.422], ["Ga", 0.8333, 0.5, 0.422], ["Ga", 0.0, 0.8333, 0.422], ["Ga", 1.0, 0.3333, 0.422], ["N", 0.0, 0.5, 0.4087], ["N", 0.1667, 0.8333, 0.4087], ["N", 0.0, 0.0, 0.4087], ["N", 0.1667, 0.3333, 0.4087], ["N", 0.3333, 0.6667, 0.4087], ["N", 0.3333, 0.1667, 0.4087], ["N", 0.5, 0.5, 0.4087], ["N", 0.6667, 0.8333, 0.4087], ["N", 0.5, 0.0, 0.4087], ["N", 0.6667, 0.3333, 0.4087], ["N", 0.8333, 0.6667, 0.4087], ["N", 0.8333, 0.1667, 0.4087], ["Ga", 0.0, 0.5, 0.3679], ["Ga", 0.1667, 0.8333, 0.3679], ["Ga", 0.0, 0.0, 0.3679], ["Ga", 0.1667, 0.3333, 0.3679], ["Ga", 0.3333, 0.6667, 0.3679], ["Ga", 0.3333, 0.1667, 0.3679], ["Ga", 0.5, 0.5, 0.3679], ["Ga", 0.6667, 0.8333, 0.3679], ["Ga", 0.5, 0.0, 0.3679], ["Ga", 0.6667, 0.3333, 0.3679], ["Ga", 0.8333, 0.6667, 0.3679], ["Ga", 0.8333, 0.1667, 0.3679], ["N", 0.1667, 0.6667, 0.3546], ["N", 0.3333, 1.0, 0.3546], ["N", 0.1667, 0.1667, 0.3546], ["N", 0.3333, 0.5, 0.3546], ["N", 0.5, 0.8333, 0.3546], ["N", 0.5, 0.3333, 0.3546], ["N", 0.6667, 0.6667, 0.3546], ["N", 0.8333, 1.0, 0.3546], ["N", 0.6667, 0.1667, 0.3546], ["N", 0.8333, 0.5, 0.3546], ["N", 0.0, 0.8333, 0.3546], ["N", 1.0, 0.3333, 0.3546], ["H", 0.3333, 1.0, 0.3334], ["H", 0.1667, 0.1667, 0.3334], ["H", 0.3333, 0.5, 0.3334], ["H", 0.5, 0.8333, 0.3334], ["H", 0.6667, 0.6667, 0.3334], ["H", 0.6667, 0.1667, 0.3334], ["H", 0.8333, 0.5, 0.3334], ["H", 0.0, 0.8333, 0.3334], ["H", 1.0, 0.3333, 0.3334], ["Ga", 0.0016, 0.5078, 0.9984], ["Ga", 0.17, 0.8364, 0.9998], ["Ga", 0.9996, 0.0012, 0.0003], ["Ga", 0.1669, 0.3349, 0.002], ["Ga", 0.3323, 0.6638, 0.9995], ["Ga", 0.3327, 0.1643, 0.0027], ["Ga", 0.4981, 0.4991, 0.0014], ["Ga", 0.6668, 0.833, 0.0011], ["Ga", 0.4984, 0.9975, 0.9993], ["Ga", 0.6673, 0.3346, 0.9988], ["Ga", 0.8334, 0.6695, 0.9993], ["Ga", 0.8321, 0.1663, 0.0012], ["N", 0.1687, 0.6692, 0.0132], ["N", 0.3352, 0.9981, 0.0141], ["N", 0.1655, 0.1666, 0.0139], ["N", 0.3329, 0.4998, 0.0144], ["N", 0.4984, 0.8316, 0.0129], ["N", 0.5017, 0.3337, 0.0138], ["N", 0.6663, 0.6657, 0.0133], ["N", 0.8335, 0.0005, 0.0144], ["N", 0.6645, 0.1664, 0.0125], ["N", 0.8331, 0.5021, 0.0123], ["N", 0.0021, 0.8355, 0.013], ["N", 0.9985, 0.3379, 0.0126], ["Ga", 0.167, 0.6669, 0.0537], ["Ga", 0.3336, 0.9989, 0.0544], ["Ga", 0.1661, 0.1663, 0.0545], ["Ga", 0.3336, 0.5005, 0.0546], ["Ga", 0.4995, 0.833, 0.0538], ["Ga", 0.501, 0.3337, 0.0542], ["Ga", 0.6671, 0.6666, 0.0541], ["Ga", 0.8336, 0.0001, 0.0545], ["Ga", 0.6659, 0.1667, 0.0536], ["Ga", 0.8335, 0.5003, 0.0534], ["Ga", 0.0006, 0.8337, 0.0538], ["Ga", 0.9996, 0.3346, 0.0538], ["N", 0.0, 0.5, 0.0674], ["N", 0.1667, 0.8333, 0.0674], ["N", 0.0, 0.0, 0.0674], ["N", 0.1667, 0.3333, 0.0674], ["N", 0.3333, 0.6667, 0.0674], ["N", 0.3333, 0.1667, 0.0674], ["N", 0.5, 0.5, 0.0674], ["N", 0.6667, 0.8333, 0.0674], ["N", 0.5, 0.0, 0.0674], ["N", 0.6667, 0.3333, 0.0674], ["N", 0.8333, 0.6667, 0.0674], ["N", 0.8333, 0.1667, 0.0674], ["Ga", 0.0, 0.5, 0.1082], ["Ga", 0.1667, 0.8333, 0.1082], ["Ga", 0.0, 0.0, 0.1082], ["Ga", 0.1667, 0.3333, 0.1082], ["Ga", 0.3333, 0.6667, 0.1082], ["Ga", 0.3333, 0.1667, 0.1082], ["Ga", 0.5, 0.5, 0.1082], ["Ga", 0.6667, 0.8333, 0.1082], ["Ga", 0.5, 0.0, 0.1082], ["Ga", 0.6667, 0.3333, 0.1082], ["Ga", 0.8333, 0.6667, 0.1082], ["Ga", 0.8333, 0.1667, 0.1082], ["N", 0.1667, 0.6667, 0.1215], ["N", 0.3333, 1.0, 0.1215], ["N", 0.1667, 0.1667, 0.1215], ["N", 0.3333, 0.5, 0.1215], ["N", 0.5, 0.8333, 0.1215], ["N", 0.5, 0.3333, 0.1215], ["N", 0.6667, 0.6667, 0.1215], ["N", 0.8333, 1.0, 0.1215], ["N", 0.6667, 0.1667, 0.1215], ["N", 0.8333, 0.5, 0.1215], ["N", 0.0, 0.8333, 0.1215], ["N", 1.0, 0.3333, 0.1215], ["Ga", 0.1667, 0.6667, 0.1622], ["Ga", 0.3333, 1.0, 0.1622], ["Ga", 0.1667, 0.1667, 0.1622], ["Ga", 0.3333, 0.5, 0.1622], ["Ga", 0.5, 0.8333, 0.1622], ["Ga", 0.5, 0.3333, 0.1622], ["Ga", 0.6667, 0.6667, 0.1622], ["Ga", 0.8333, 1.0, 0.1622], ["Ga", 0.6667, 0.1667, 0.1622], ["Ga", 0.8333, 0.5, 0.1622], ["Ga", 0.0, 0.8333, 0.1622], ["Ga", 1.0, 0.3333, 0.1622], ["N", 0.0, 0.5, 0.1756], ["N", 0.1667, 0.8333, 0.1756], ["N", 0.0, 0.0, 0.1756], ["N", 0.1667, 0.3333, 0.1756], ["N", 0.3333, 0.6667, 0.1756], ["N", 0.3333, 0.1667, 0.1756], ["N", 0.5, 0.5, 0.1756], ["N", 0.6667, 0.8333, 0.1756], ["N", 0.5, 0.0, 0.1756], ["N", 0.6667, 0.3333, 0.1756], ["N", 0.8333, 0.6667, 0.1756], ["N", 0.8333, 0.1667, 0.1756], ["Ga", 0.0, 0.5, 0.2163], ["Ga", 0.1667, 0.8333, 0.2163], ["Ga", 0.0, 0.0, 0.2163], ["Ga", 0.1667, 0.3333, 0.2163], ["Ga", 0.3333, 0.6667, 0.2163], ["Ga", 0.3333, 0.1667, 0.2163], ["Ga", 0.5, 0.5, 0.2163], ["Ga", 0.6667, 0.8333, 0.2163], ["Ga", 0.5, 0.0, 0.2163], ["Ga", 0.6667, 0.3333, 0.2163], ["Ga", 0.8333, 0.6667, 0.2163], ["Ga", 0.8333, 0.1667, 0.2163], ["N", 0.1667, 0.6667, 0.2297], ["N", 0.3333, 1.0, 0.2297], ["N", 0.1667, 0.1667, 0.2297], ["N", 0.3333, 0.5, 0.2297], ["N", 0.5, 0.8333, 0.2297], ["N", 0.5, 0.3333, 0.2297], ["N", 0.6667, 0.6667, 0.2297], ["N", 0.8333, 1.0, 0.2297], ["N", 0.6667, 0.1667, 0.2297], ["N", 0.8333, 0.5, 0.2297], ["N", 0.0, 0.8333, 0.2297], ["N", 1.0, 0.3333, 0.2297], ["H", 0.3333, 1.0, 0.2509], ["H", 0.1667, 0.1667, 0.2509], ["H", 0.3333, 0.5, 0.2509], ["H", 0.5, 0.8333, 0.2509], ["H", 0.6667, 0.6667, 0.2509], ["H", 0.6667, 0.1667, 0.2509], ["H", 0.8333, 0.5, 0.2509], ["H", 0.0, 0.8333, 0.2509], ["H", 1.0, 0.3333, 0.2509], ["Ga", 0.0882, 0.2346, 0.8764], ["Ga", 0.6794, 0.8368, 0.8134], ["O", 0.9125, 0.6354, 0.7567], ["Ga", 0.0282, 0.6826, 0.6373], ["O", 0.9251, 0.6796, 0.8089], ["O", 0.6607, 0.8319, 0.623], ["Al", 0.5978, 0.7311, 0.7031], ["Ga", 0.7273, 0.3017, 0.6533], ["O", 0.2949, 0.7068, 0.8688], ["O", 0.3433, 0.1527, 0.965], ["O", 0.7346, 0.7514, 0.784], ["O", 0.6829, 0.1117, 0.9148], ["O", 0.0972, 0.6311, 0.6678], ["Ga", 0.0944, 0.9371, 0.8921], ["Ga", 0.8164, 0.0969, 0.8948], ["O", 0.0146, 0.556, 0.9605], ["Ga", 0.3438, 0.969, 0.6366], ["Ga", 0.3187, 0.4508, 0.9421], ["O", 0.6557, 0.3437, 0.9602], ["O", 0.0887, 0.969, 0.8007], ["O", 0.541, 0.1924, 0.6663], ["Ga", 0.2794, 0.9872, 0.7984], ["Ga", 0.2723, 0.3599, 0.75], ["O", 0.7696, 0.4719, 0.6728], ["O", 0.1844, 0.8524, 0.9608], ["O", 0.1216, 0.3825, 0.7601], ["O", 0.4326, 0.789, 0.7651], ["O", 0.5044, 0.009, 0.8606], ["O", 0.8287, 0.1536, 0.9624], ["O", 0.9808, 0.8964, 0.7457], ["O", 0.4736, 0.2679, 0.864], ["O", 0.4958, 0.1991, 0.9209], ["Ga", 0.8359, 0.0738, 0.6942], ["O", 0.2205, 0.7523, 0.7207], ["Ga", 0.3484, 0.0133, 0.9428], ["O", 0.1142, 0.6889, 0.9139], ["Ga", 0.5159, 0.0406, 0.6882], ["O", 0.8912, 0.3243, 0.667], ["O", 0.9044, 0.7345, 0.6878], ["O", 0.592, 0.6271, 0.6728], ["Ga", 0.8418, 0.1937, 0.8245], ["O", 0.2668, 0.538, 0.6689], ["Ga", 0.3326, 0.5709, 0.8822], ["O", 0.7534, 0.7723, 0.8427], ["Ga", 0.8562, 0.7953, 0.7182], ["O", 0.1314, 0.3446, 0.6236], ["O", 0.2299, 0.4003, 0.863], ["Ga", 0.9993, 0.1784, 0.9478], ["Ga", 0.9368, 0.4874, 0.6859], ["O", 0.6637, 0.6591, 0.73], ["O", 0.2112, 0.0752, 0.7039], ["O", 0.3168, 0.6238, 0.9618], ["O", 0.0112, 0.0301, 0.6218], ["O", 0.0211, 0.5239, 0.6204], ["Ga", 0.1935, 0.2138, 0.6886], ["O", 0.1583, 0.1153, 0.8781], ["O", 0.1912, 0.1734, 0.7604], ["Ga", 0.1131, 0.6729, 0.8749], ["Ga", 0.8902, 0.717, 0.844], ["Ga", 0.2887, 0.7116, 0.6869], ["O", 0.507, 0.9927, 0.62], ["O", 0.318, 0.6364, 0.6207], ["Ga", 0.1713, 0.5987, 0.9388], ["O", 0.999, 0.2132, 0.911], ["O", 0.198, 0.3439, 0.7142], ["Ga", 0.6657, 0.9903, 0.9443], ["Ga", 0.4746, 0.3451, 0.8001], ["O", 0.7526, 0.5498, 0.8596], ["Ga", 0.4137, 0.5143, 0.6557], ["Ga", 0.7616, 0.6327, 0.6634], ["Ga", 0.9336, 0.8015, 0.7805], ["O", 0.8525, 0.7069, 0.9613], ["O", 0.9579, 0.8295, 0.9172], ["O", 0.3587, 0.8961, 0.6699], ["Al", 0.0376, 0.3367, 0.7273], ["O", 0.2662, 0.9502, 0.7603], ["Ga", 0.6567, 0.9804, 0.636], ["O", 0.2679, 0.0034, 0.9081], ["Ga", 0.0106, 0.7245, 0.9417], ["Ga", 0.4672, 0.2884, 0.6427], ["Ga", 0.8147, 0.4212, 0.8669], ["Ga", 0.1084, 0.1485, 0.7961], ["Ga", 0.687, 0.2757, 0.9253], ["O", 0.4424, 0.4556, 0.7666], ["O", 0.0094, 0.1471, 0.674], ["O", 0.6763, 0.8432, 0.9629], ["O", 0.5108, 0.6146, 0.8831], ["Ga", 0.6087, 0.5915, 0.8561], ["O", 0.6464, 0.3348, 0.6226], ["O", 0.7314, 0.2665, 0.8427], ["O", 0.4559, 0.7523, 0.7031], ["O", 0.2815, 0.2721, 0.8108], ["O", 0.7409, 0.0195, 0.8112], ["Ga", 0.8455, 0.5093, 0.7886], ["O", 0.3538, 0.3259, 0.6674], ["O", 0.9866, 0.0146, 0.9614], ["Al", 0.0738, 0.4296, 0.7918], ["O", 0.0573, 0.8059, 0.8642], ["O", 0.2986, 0.8463, 0.8152], ["Ga", 0.5335, 0.1674, 0.8443], ["O", 0.8588, 0.6711, 0.6278], ["O", 0.156, 0.3276, 0.9631], ["O", 0.2346, 0.5079, 0.9152], ["O", 0.7688, 0.9402, 0.9166], ["O", 0.4803, 0.4588, 0.6245], ["O", 0.507, 0.0406, 0.7246], ["O", 0.7663, 0.8858, 0.7022], ["O", 0.4996, 0.4928, 0.8257], ["Ga", 0.0748, 0.6369, 0.7439], ["O", 0.9065, 0.161, 0.8614], ["Ga", 0.4762, 0.3182, 0.947], ["Ga", 0.3175, 0.7063, 0.7938], ["O", 0.1753, 0.8361, 0.6208], ["O", 0.4964, 0.9858, 0.9595], ["Ga", 0.1745, 0.0233, 0.7394], ["O", 0.4883, 0.7546, 0.8224], ["O", 0.4732, 0.4733, 0.9631], ["O", 0.8894, 0.181, 0.7239], ["O", 0.2379, 0.5259, 0.8103], ["O", 0.1289, 0.6106, 0.778], ["O", 0.8157, 0.408, 0.9043], ["Ga", 0.3588, 0.197, 0.8936], ["Al", 0.164, 0.5141, 0.6375], ["Al", 0.6254, 0.59, 0.7646], ["O", 0.355, 0.3294, 0.9194], ["O", 0.3426, 0.1292, 0.6229], ["Ga", 0.8373, 0.856, 0.9419], ["O", 0.0031, 0.4772, 0.7203], ["O", 0.4465, 0.1596, 0.808], ["O", 0.0246, 0.249, 0.8088], ["Ga", 0.3093, 0.4317, 0.8279], ["O", 0.8938, 0.3782, 0.7963], ["O", 0.8187, 0.1461, 0.622], ["Ga", 0.3837, 0.8814, 0.7412], ["Ga", 0.4201, 0.847, 0.8436], ["Ga", 0.9913, 0.168, 0.6365], ["O", 0.6575, 0.4595, 0.7828], ["O", 0.6757, 0.038, 0.6726], ["O", 0.9958, 0.5213, 0.8558]]}, "structure_after_r2scan": {"lattice_angstrom": [[9.567, 5.524, 0.0], [-9.567, 5.524, 0.0], [0.0, 0.0, 48.023]], "sites_fractional": [["Ga", 0.0002, 0.4997, 0.5823], ["Ga", 0.1657, 0.8314, 0.5817], ["Ga", 0.999, 0.002, 0.5853], ["Ga", 0.1663, 0.3357, 0.5849], ["Ga", 0.3332, 0.6673, 0.5838], ["Ga", 0.3311, 0.1604, 0.5844], ["Ga", 0.4956, 0.4944, 0.5862], ["Ga", 0.6657, 0.8306, 0.5853], ["Ga", 0.5022, 0.9979, 0.5814], ["Ga", 0.6648, 0.3325, 0.5845], ["Ga", 0.8327, 0.6663, 0.5872], ["Ga", 0.8314, 0.1631, 0.5829], ["N", 0.1658, 0.6662, 0.5692], ["N", 0.3334, 0.9975, 0.57], ["N", 0.1695, 0.1696, 0.5716], ["N", 0.3337, 0.4981, 0.5712], ["N", 0.5006, 0.8306, 0.57], ["N", 0.4971, 0.3297, 0.5715], ["N", 0.6653, 0.6615, 0.5732], ["N", 0.8312, 0.9968, 0.5702], ["N", 0.6676, 0.1685, 0.5704], ["N", 0.8317, 0.501, 0.5718], ["N", 0.9967, 0.8323, 0.5719], ["N", 0.9982, 0.3312, 0.5706], ["Ga", 0.1672, 0.6667, 0.5295], ["Ga", 0.3334, 0.0001, 0.5296], ["Ga", 0.1672, 0.1675, 0.5308], ["Ga", 0.3335, 0.4994, 0.5307], ["Ga", 0.5003, 0.8323, 0.5299], ["Ga", 0.4993, 0.3331, 0.5307], ["Ga", 0.6666, 0.6659, 0.5314], ["Ga", 0.8329, 0.9991, 0.5303], ["Ga", 0.6674, 0.1676, 0.5299], ["Ga", 0.8329, 0.5008, 0.5307], ["Ga", 0.9984, 0.8331, 0.5308], ["Ga", 0.0001, 0.3329, 0.53], ["N", 0.0, 0.5, 0.5168], ["N", 0.1667, 0.8333, 0.5168], ["N", 0.0, 0.0, 0.5168], ["N", 0.1667, 0.3333, 0.5168], ["N", 0.3333, 0.6667, 0.5168], ["N", 0.3333, 0.1667, 0.5168], ["N", 0.5, 0.5, 0.5168], ["N", 0.6667, 0.8333, 0.5168], ["N", 0.5, 0.0, 0.5168], ["N", 0.6667, 0.3333, 0.5168], ["N", 0.8333, 0.6667, 0.5168], ["N", 0.8333, 0.1667, 0.5168], ["Ga", 0.0, 0.5, 0.4761], ["Ga", 0.1667, 0.8333, 0.4761], ["Ga", 0.0, 0.0, 0.4761], ["Ga", 0.1667, 0.3333, 0.4761], ["Ga", 0.3333, 0.6667, 0.4761], ["Ga", 0.3333, 0.1667, 0.4761], ["Ga", 0.5, 0.5, 0.4761], ["Ga", 0.6667, 0.8333, 0.4761], ["Ga", 0.5, 0.0, 0.4761], ["Ga", 0.6667, 0.3333, 0.4761], ["Ga", 0.8333, 0.6667, 0.4761], ["Ga", 0.8333, 0.1667, 0.4761], ["N", 0.1667, 0.6667, 0.4628], ["N", 0.3333, 1.0, 0.4628], ["N", 0.1667, 0.1667, 0.4628], ["N", 0.3333, 0.5, 0.4628], ["N", 0.5, 0.8333, 0.4628], ["N", 0.5, 0.3333, 0.4628], ["N", 0.6667, 0.6667, 0.4628], ["N", 0.8333, 1.0, 0.4628], ["N", 0.6667, 0.1667, 0.4628], ["N", 0.8333, 0.5, 0.4628], ["N", 0.0, 0.8333, 0.4628], ["N", 1.0, 0.3333, 0.4628], ["Ga", 0.1667, 0.6667, 0.422], ["Ga", 0.3333, 1.0, 0.422], ["Ga", 0.1667, 0.1667, 0.422], ["Ga", 0.3333, 0.5, 0.422], ["Ga", 0.5, 0.8333, 0.422], ["Ga", 0.5, 0.3333, 0.422], ["Ga", 0.6667, 0.6667, 0.422], ["Ga", 0.8333, 1.0, 0.422], ["Ga", 0.6667, 0.1667, 0.422], ["Ga", 0.8333, 0.5, 0.422], ["Ga", 0.0, 0.8333, 0.422], ["Ga", 1.0, 0.3333, 0.422], ["N", 0.0, 0.5, 0.4087], ["N", 0.1667, 0.8333, 0.4087], ["N", 0.0, 0.0, 0.4087], ["N", 0.1667, 0.3333, 0.4087], ["N", 0.3333, 0.6667, 0.4087], ["N", 0.3333, 0.1667, 0.4087], ["N", 0.5, 0.5, 0.4087], ["N", 0.6667, 0.8333, 0.4087], ["N", 0.5, 0.0, 0.4087], ["N", 0.6667, 0.3333, 0.4087], ["N", 0.8333, 0.6667, 0.4087], ["N", 0.8333, 0.1667, 0.4087], ["Ga", 0.0, 0.5, 0.3679], ["Ga", 0.1667, 0.8333, 0.3679], ["Ga", 0.0, 0.0, 0.3679], ["Ga", 0.1667, 0.3333, 0.3679], ["Ga", 0.3333, 0.6667, 0.3679], ["Ga", 0.3333, 0.1667, 0.3679], ["Ga", 0.5, 0.5, 0.3679], ["Ga", 0.6667, 0.8333, 0.3679], ["Ga", 0.5, 0.0, 0.3679], ["Ga", 0.6667, 0.3333, 0.3679], ["Ga", 0.8333, 0.6667, 0.3679], ["Ga", 0.8333, 0.1667, 0.3679], ["N", 0.1667, 0.6667, 0.3546], ["N", 0.3333, 1.0, 0.3546], ["N", 0.1667, 0.1667, 0.3546], ["N", 0.3333, 0.5, 0.3546], ["N", 0.5, 0.8333, 0.3546], ["N", 0.5, 0.3333, 0.3546], ["N", 0.6667, 0.6667, 0.3546], ["N", 0.8333, 1.0, 0.3546], ["N", 0.6667, 0.1667, 0.3546], ["N", 0.8333, 0.5, 0.3546], ["N", 0.0, 0.8333, 0.3546], ["N", 1.0, 0.3333, 0.3546], ["H", 0.3333, 1.0, 0.3334], ["H", 0.1667, 0.1667, 0.3334], ["H", 0.3333, 0.5, 0.3334], ["H", 0.5, 0.8333, 0.3334], ["H", 0.6667, 0.6667, 0.3334], ["H", 0.6667, 0.1667, 0.3334], ["H", 0.8333, 0.5, 0.3334], ["H", 0.0, 0.8333, 0.3334], ["H", 1.0, 0.3333, 0.3334], ["Ga", 0.0023, 0.509, 0.9983], ["Ga", 0.1703, 0.8375, 0.9996], ["Ga", 0.9999, 0.0023, 0.0002], ["Ga", 0.1675, 0.3361, 0.0018], ["Ga", 0.3325, 0.6648, 0.9996], ["Ga", 0.3335, 0.1654, 0.0025], ["Ga", 0.4985, 0.5, 0.0014], ["Ga", 0.6673, 0.8342, 0.0008], ["Ga", 0.4989, 0.9986, 0.999], ["Ga", 0.6679, 0.3358, 0.9987], ["Ga", 0.834, 0.6706, 0.9992], ["Ga", 0.8326, 0.1673, 0.001], ["N", 0.1691, 0.6705, 0.0132], ["N", 0.3359, 0.9992, 0.014], ["N", 0.1663, 0.1677, 0.0138], ["N", 0.3333, 0.5007, 0.0144], ["N", 0.4991, 0.8328, 0.0128], ["N", 0.5023, 0.3347, 0.0139], ["N", 0.6669, 0.667, 0.0132], ["N", 0.834, 0.0015, 0.0144], ["N", 0.665, 0.1674, 0.0125], ["N", 0.8339, 0.5033, 0.0123], ["N", 0.0026, 0.8368, 0.013], ["N", 0.9992, 0.339, 0.0126], ["Ga", 0.167, 0.6672, 0.0537], ["Ga", 0.3337, 0.999, 0.0543], ["Ga", 0.1661, 0.1664, 0.0544], ["Ga", 0.3335, 0.5005, 0.0546], ["Ga", 0.4995, 0.8332, 0.0537], ["Ga", 0.501, 0.3338, 0.0542], ["Ga", 0.6672, 0.6668, 0.054], ["Ga", 0.8336, 0.0001, 0.0544], ["Ga", 0.6658, 0.1667, 0.0536], ["Ga", 0.8336, 0.5005, 0.0533], ["Ga", 0.0006, 0.8339, 0.0537], ["Ga", 0.9997, 0.3348, 0.0537], ["N", 0.0, 0.5, 0.0674], ["N", 0.1667, 0.8333, 0.0674], ["N", 0.0, 0.0, 0.0674], ["N", 0.1667, 0.3333, 0.0674], ["N", 0.3333, 0.6667, 0.0674], ["N", 0.3333, 0.1667, 0.0674], ["N", 0.5, 0.5, 0.0674], ["N", 0.6667, 0.8333, 0.0674], ["N", 0.5, 0.0, 0.0674], ["N", 0.6667, 0.3333, 0.0674], ["N", 0.8333, 0.6667, 0.0674], ["N", 0.8333, 0.1667, 0.0674], ["Ga", 0.0, 0.5, 0.1082], ["Ga", 0.1667, 0.8333, 0.1082], ["Ga", 0.0, 0.0, 0.1082], ["Ga", 0.1667, 0.3333, 0.1082], ["Ga", 0.3333, 0.6667, 0.1082], ["Ga", 0.3333, 0.1667, 0.1082], ["Ga", 0.5, 0.5, 0.1082], ["Ga", 0.6667, 0.8333, 0.1082], ["Ga", 0.5, 0.0, 0.1082], ["Ga", 0.6667, 0.3333, 0.1082], ["Ga", 0.8333, 0.6667, 0.1082], ["Ga", 0.8333, 0.1667, 0.1082], ["N", 0.1667, 0.6667, 0.1215], ["N", 0.3333, 1.0, 0.1215], ["N", 0.1667, 0.1667, 0.1215], ["N", 0.3333, 0.5, 0.1215], ["N", 0.5, 0.8333, 0.1215], ["N", 0.5, 0.3333, 0.1215], ["N", 0.6667, 0.6667, 0.1215], ["N", 0.8333, 1.0, 0.1215], ["N", 0.6667, 0.1667, 0.1215], ["N", 0.8333, 0.5, 0.1215], ["N", 0.0, 0.8333, 0.1215], ["N", 1.0, 0.3333, 0.1215], ["Ga", 0.1667, 0.6667, 0.1622], ["Ga", 0.3333, 1.0, 0.1622], ["Ga", 0.1667, 0.1667, 0.1622], ["Ga", 0.3333, 0.5, 0.1622], ["Ga", 0.5, 0.8333, 0.1622], ["Ga", 0.5, 0.3333, 0.1622], ["Ga", 0.6667, 0.6667, 0.1622], ["Ga", 0.8333, 1.0, 0.1622], ["Ga", 0.6667, 0.1667, 0.1622], ["Ga", 0.8333, 0.5, 0.1622], ["Ga", 0.0, 0.8333, 0.1622], ["Ga", 1.0, 0.3333, 0.1622], ["N", 0.0, 0.5, 0.1756], ["N", 0.1667, 0.8333, 0.1756], ["N", 0.0, 0.0, 0.1756], ["N", 0.1667, 0.3333, 0.1756], ["N", 0.3333, 0.6667, 0.1756], ["N", 0.3333, 0.1667, 0.1756], ["N", 0.5, 0.5, 0.1756], ["N", 0.6667, 0.8333, 0.1756], ["N", 0.5, 0.0, 0.1756], ["N", 0.6667, 0.3333, 0.1756], ["N", 0.8333, 0.6667, 0.1756], ["N", 0.8333, 0.1667, 0.1756], ["Ga", 0.0, 0.5, 0.2163], ["Ga", 0.1667, 0.8333, 0.2163], ["Ga", 0.0, 0.0, 0.2163], ["Ga", 0.1667, 0.3333, 0.2163], ["Ga", 0.3333, 0.6667, 0.2163], ["Ga", 0.3333, 0.1667, 0.2163], ["Ga", 0.5, 0.5, 0.2163], ["Ga", 0.6667, 0.8333, 0.2163], ["Ga", 0.5, 0.0, 0.2163], ["Ga", 0.6667, 0.3333, 0.2163], ["Ga", 0.8333, 0.6667, 0.2163], ["Ga", 0.8333, 0.1667, 0.2163], ["N", 0.1667, 0.6667, 0.2297], ["N", 0.3333, 1.0, 0.2297], ["N", 0.1667, 0.1667, 0.2297], ["N", 0.3333, 0.5, 0.2297], ["N", 0.5, 0.8333, 0.2297], ["N", 0.5, 0.3333, 0.2297], ["N", 0.6667, 0.6667, 0.2297], ["N", 0.8333, 1.0, 0.2297], ["N", 0.6667, 0.1667, 0.2297], ["N", 0.8333, 0.5, 0.2297], ["N", 0.0, 0.8333, 0.2297], ["N", 1.0, 0.3333, 0.2297], ["H", 0.3333, 1.0, 0.2509], ["H", 0.1667, 0.1667, 0.2509], ["H", 0.3333, 0.5, 0.2509], ["H", 0.5, 0.8333, 0.2509], ["H", 0.6667, 0.6667, 0.2509], ["H", 0.6667, 0.1667, 0.2509], ["H", 0.8333, 0.5, 0.2509], ["H", 0.0, 0.8333, 0.2509], ["H", 1.0, 0.3333, 0.2509], ["Ga", 0.0903, 0.2388, 0.8762], ["Ga", 0.6869, 0.8444, 0.8129], ["O", 0.9197, 0.6377, 0.7569], ["Ga", 0.0289, 0.6817, 0.6375], ["O", 0.9316, 0.6839, 0.8091], ["O", 0.661, 0.8333, 0.6231], ["Al", 0.6053, 0.7339, 0.7033], ["Ga", 0.7317, 0.3056, 0.6536], ["O", 0.3005, 0.7135, 0.8692], ["O", 0.3464, 0.1548, 0.9648], ["O", 0.7403, 0.7549, 0.7839], ["O", 0.6856, 0.1159, 0.9147], ["O", 0.1037, 0.629, 0.6673], ["Ga", 0.097, 0.9415, 0.8922], ["Ga", 0.8181, 0.1008, 0.8945], ["O", 0.0164, 0.5584, 0.9605], ["Ga", 0.3435, 0.9663, 0.6366], ["Ga", 0.3194, 0.4526, 0.9419], ["O", 0.6569, 0.3454, 0.9603], ["O", 0.0937, 0.9731, 0.801], ["O", 0.5465, 0.1984, 0.6672], ["Ga", 0.2848, 0.9914, 0.7989], ["Ga", 0.2789, 0.3627, 0.7503], ["O", 0.7809, 0.4778, 0.6726], ["O", 0.1849, 0.855, 0.9607], ["O", 0.1284, 0.3851, 0.7605], ["O", 0.4378, 0.7944, 0.7655], ["O", 0.5165, 0.0158, 0.8604], ["O", 0.8298, 0.1552, 0.9623], ["O", 0.9867, 0.8994, 0.746], ["O", 0.475, 0.2696, 0.8637], ["O", 0.4987, 0.2038, 0.9205], ["Ga", 0.8392, 0.0778, 0.6945], ["O", 0.2264, 0.7544, 0.7207], ["Ga", 0.3488, 0.0143, 0.9427], ["O", 0.1164, 0.6918, 0.9139], ["Ga", 0.5187, 0.0437, 0.6882], ["O", 0.8929, 0.322, 0.6675], ["O", 0.9127, 0.7418, 0.6874], ["O", 0.5978, 0.627, 0.6733], ["Ga", 0.848, 0.2014, 0.8238], ["O", 0.2749, 0.5409, 0.6685], ["Ga", 0.3361, 0.5752, 0.8821], ["O", 0.76, 0.7798, 0.8423], ["Ga", 0.864, 0.8008, 0.718], ["O", 0.1347, 0.35, 0.6238], ["O", 0.2343, 0.4038, 0.8631], ["Ga", 0.0, 0.1804, 0.9476], ["Ga", 0.9443, 0.4867, 0.6862], ["O", 0.6723, 0.6631, 0.7301], ["O", 0.2125, 0.0737, 0.7041], ["O", 0.3162, 0.6246, 0.962], ["O", 0.0121, 0.0352, 0.6218], ["O", 0.019, 0.5229, 0.6205], ["Ga", 0.1955, 0.2129, 0.689], ["O", 0.1605, 0.1195, 0.8782], ["O", 0.1971, 0.1762, 0.7607], ["Ga", 0.1178, 0.6781, 0.8748], ["Ga", 0.8959, 0.7234, 0.8439], ["Ga", 0.2961, 0.7138, 0.687], ["O", 0.5087, 0.9948, 0.6201], ["O", 0.3135, 0.6492, 0.6206], ["Ga", 0.1724, 0.6008, 0.9387], ["O", 0.0005, 0.2157, 0.9108], ["O", 0.2024, 0.3443, 0.7145], ["Ga", 0.6668, 0.9926, 0.9439], ["Ga", 0.4824, 0.3503, 0.8001], ["O", 0.7587, 0.5569, 0.8598], ["Ga", 0.4185, 0.5114, 0.657], ["Ga", 0.7683, 0.6366, 0.6637], ["Ga", 0.9388, 0.8046, 0.7806], ["O", 0.8536, 0.709, 0.9612], ["O", 0.9607, 0.8336, 0.9172], ["O", 0.3624, 0.8976, 0.67], ["Al", 0.0428, 0.3371, 0.7279], ["O", 0.2712, 0.9531, 0.7609], ["Ga", 0.6585, 0.9826, 0.6362], ["O", 0.27, 0.0064, 0.9081], ["Ga", 0.0118, 0.7267, 0.9414], ["Ga", 0.4696, 0.2874, 0.6428], ["Ga", 0.8196, 0.4271, 0.8668], ["Ga", 0.1155, 0.1533, 0.7965], ["Ga", 0.6894, 0.2796, 0.9251], ["O", 0.4501, 0.4589, 0.7663], ["O", 0.0133, 0.1502, 0.6742], ["O", 0.6781, 0.8462, 0.9627], ["O", 0.5148, 0.6207, 0.8825], ["Ga", 0.6153, 0.599, 0.8558], ["O", 0.6487, 0.3357, 0.6228], ["O", 0.7364, 0.2741, 0.8422], ["O", 0.4625, 0.7536, 0.7032], ["O", 0.2892, 0.2769, 0.8108], ["O", 0.755, 0.028, 0.8094], ["Ga", 0.8534, 0.5134, 0.7889], ["O", 0.358, 0.3242, 0.6683], ["O", 0.9871, 0.0167, 0.9613], ["Al", 0.0826, 0.4343, 0.7923], ["O", 0.0624, 0.8112, 0.8642], ["O", 0.3028, 0.8505, 0.8158], ["Ga", 0.5391, 0.1724, 0.8442], ["O", 0.8606, 0.6725, 0.6277], ["O", 0.1569, 0.3289, 0.963], ["O", 0.238, 0.5122, 0.915], ["O", 0.7717, 0.9439, 0.9163], ["O", 0.4787, 0.4572, 0.6247], ["O", 0.5092, 0.0443, 0.7246], ["O", 0.7725, 0.8896, 0.7021], ["O", 0.5065, 0.498, 0.8256], ["Ga", 0.0816, 0.6389, 0.7441], ["O", 0.9088, 0.1655, 0.8611], ["Ga", 0.4777, 0.3207, 0.9467], ["Ga", 0.324, 0.7114, 0.7943], ["O", 0.174, 0.8367, 0.621], ["O", 0.4974, 0.9878, 0.9594], ["Ga", 0.1798, 0.0259, 0.7398], ["O", 0.4964, 0.7636, 0.8223], ["O", 0.4726, 0.4737, 0.9633], ["O", 0.8934, 0.182, 0.7246], ["O", 0.2466, 0.5312, 0.8107], ["O", 0.1357, 0.6139, 0.7782], ["O", 0.818, 0.4127, 0.9043], ["Ga", 0.3612, 0.2008, 0.8934], ["Al", 0.1672, 0.5203, 0.638], ["Al", 0.6329, 0.5928, 0.7647], ["O", 0.3567, 0.3327, 0.9192], ["O", 0.3451, 0.1289, 0.6231], ["Ga", 0.8387, 0.8583, 0.9416], ["O", 0.0109, 0.4788, 0.7206], ["O", 0.4524, 0.1637, 0.808], ["O", 0.0344, 0.2556, 0.8095], ["Ga", 0.316, 0.435, 0.8283], ["O", 0.9021, 0.3821, 0.7968], ["O", 0.8198, 0.1484, 0.6221], ["Ga", 0.3884, 0.8859, 0.7417], ["Ga", 0.4259, 0.8523, 0.844], ["Ga", 0.9939, 0.1739, 0.6369], ["O", 0.6655, 0.4642, 0.7833], ["O", 0.6777, 0.0395, 0.6729], ["O", 0.0014, 0.5249, 0.8561]]}, "definitions": "The barrier for holes is the channel's valence edge less the insulator's, and that for electrons is the insulator's conduction edge less the channel's. By our own rule, the glass's valence edge passes over one filled level for every 20 anions, which in oxides usually puts it 0.2 to 0.7 eV under the highest, and with nitrogen can put it further. Its conduction edge passes over up to as many empty levels that are spread over fewer than ten atoms.", "run_times": ["r²SCAN and HSE06 on the channel's crystal (4 atoms): 11 s on 16 vCPUs (Intel Xeon).", "melt, quench and vibrations of the glass with PET-MAD, 6 runs (125 atoms): 2,692 to 2,818 s each on 4 vCPUs (AMD EPYC).", "r²SCAN relaxation of the glass in the DFT code, 6 runs (125 atoms): 127 to 565 s each on 16 vCPUs (AMD EPYC, Intel Xeon).", "levels of the glass in the DFT code, once with HSE06 and twice with dielectric-dependent PBE0, 6 runs (125 atoms): 370 to 1,237 s each on 16 vCPUs (AMD EPYC, Intel Xeon).", "melt and quench of the insulator on the channel with PET-MAD, 10 runs (307 atoms): 1,261 to 2,136 s each on 16 vCPUs (AMD EPYC).", "r²SCAN relaxation of the stack in the DFT code, 10 runs (397 atoms): 317 to 622 s each on 16 vCPUs (AMD EPYC, Intel Xeon)."]}